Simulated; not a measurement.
{"material": "P4/mmm MnAl(201) on P6₃/mcm Hf₅Si₃(10-10)", "family": "joints between two conductors", "design": {"substrate": "Hf5Si3", "film": "MnAl", "fit": 1}, "method": "One abrupt interface between two stoichiometric slabs in vacuum, at 0 K, with the film strained to the substrate. Indices are on the axes of each space group's standard setting. Each crystal was relaxed beforehand in r²SCAN+rVV10 in VASP. The learned potential PET-MAD ranked its faces and endings, and with D3 chose the arrangement, and but for magnetic metals and some other magnets set the film's thinning and inner displacements and each slab's far face, which DFT holds as they are. r²SCAN+rVV10 in our DFT code (PAW, 480 eV, dipole correction) relaxed up to 6 Å on each side of the interface, and the same atoms of each slab alone, for up to three pairs of endings. The values are those of the pair with the highest work of separation less the cost of its two cuts, which is the potential's less what the bare slabs gain in DFT.", "check_against_measurements": {"summary": "The works were compared with published values for 30 pairs. The 6 pairs of solid elements, whose values rest on estimated surface energies, were 0.27 J/m² off (root mean square), but the 24 of a metal on a carbide, nitride or boride, mostly measured as liquid drops and then raised by 28% (the median by which the solid metals' calculated surface energies exceed their liquids' measured surface tensions), were 1.3 J/m² too high on average, and their differences hardly beat predicting none (1.15 against 1.26 J/m²). The work functions of 41 faces, nearly all of elements, were 0.31 eV off, and 0.11 eV too low on average. Works between other compounds, and the distance, are unchecked. About a fifth of the library was added after this comparison: most of its magnets, ordered alloys and semimetals, every crystal of over 24 atoms, and those with Pr, Nd or a noble gas.", "properties": {"work of separation": {"bar": "missed, with an error in a change of 1.18 J/m², against a bar of 0.45 and 1.44 for predicting no change", "least_change_taken_as_resolved": "1.45 J/m²"}, "contact potential": {"bar": "missed, with an error in a change of 0.41 eV, against a bar of 0.30 and 0.82 for predicting no change", "least_change_taken_as_resolved": "0.45 eV"}}}, "warnings": ["r²SCAN often makes a magnetic metal's moments too large, as it may MnAl's.", "Nothing tests how far the two crystals would react in time, or whether this interface could be grown. Other faces, endings or oxygen contents can give very different values."], "substrate": {"formula": "Hf5Si3", "space_group": "P6_3/mcm", "lattice_lengths_A": [7.846, 7.846, 5.456], "face": "(10-10)", "cells_in_the_ending": 1, "outer_planes_before_relaxing": "Si₂, Hf₂ at 0.4 Å, Hf₂ at 0.9 Å, Hf₂Si₂ at 2.7 Å", "on_the_relaxed_bare_face": "each element's outermost atom lies at a depth of 0.0 Å for Si and 0.4 Å for Hf", "bare_work_function_eV": 4.51}, "film": {"formula": "MnAl", "space_group": "P4/mmm", "lattice_lengths_A": [2.79, 2.79, 3.52], "face": "(201)", "cells_in_the_ending": 1, "outer_planes_before_relaxing": "Mn, Al at 0.6 Å, Mn at 1.3 Å, Al at 1.9 Å", "on_the_relaxed_bare_face": "each element's outermost atom lies at a depth of 0.0 Å for Mn and 0.6 Å for Al", "note": "The lattice lengths are the unstrained crystal's, and the bare levels the strained film's.", "bare_work_function_eV": 4.27}, "fit": "2 cells of MnAl(201) on 1 of Hf₅Si₃(10-10), with [010] along [0001], in 42.8 Å² and 68 atoms; the film is strained by +3.6% and −2.2% in the plane and −0.8% along its normal", "values": {"work_of_separation_J_per_m2": 3.51, "shortest_distance_across_A": 2.41, "contact_potential_eV": -0.24}, "standard_errors": {}, "definitions": {"work_of_separation_J_per_m2": "The energy to part the interface into two relaxed slabs, with the film still strained.", "shortest_distance_across_A": "The shortest distance between an atom of the substrate and one of the film.", "contact_potential_eV": "The film's work function less the substrate's, on the bare faces that join."}, "search": ["the learned potential PET-MAD, with D3's dispersion, relaxed 48 placings of 6 pairs of endings, and has a work of separation of 4.61 J/m² for this one", "Hf₅Si₃ ends, before relaxing and in one cell of its face, in Si₂, Hf₂ at 0.4 Å, Hf₂ at 0.9 Å, Hf₂Si₂ at 2.7 Å", "MnAl ends, before relaxing and in one cell of its face, in Mn, Al at 0.6 Å, Mn at 1.3 Å, Al at 1.9 Å", "MnAl's (201) is (221) on the fcc-like axes that are often used for it", "the potential has no spin, and was given Cr in place of Mn", "in the search, magnetic MnAl kept its bulk's structure throughout"], "other_endings": ["in the same DFT with Hf₅Si₃ ending in Hf₂, Hf₂ at 0.5 Å, Si₂ at 0.9 Å, Si₂ at 2.4 Å, which ranks 0.22 J/m² behind: contact potential +0.48 eV and work of separation 3.36 J/m², with a bare work function of 3.79 eV for Hf₅Si₃ and Mn–Hf nearest across (its joined cell's furthest atom, of Mn, moved 0.27 Å)", "in the same DFT with Hf₅Si₃ ending in Hf₂Si₂, Hf₂ at 1.7 Å, Hf₂ at 2.3 Å, Si₂ at 2.7 Å, which ranks 0.42 J/m² behind: contact potential +0.44 eV and work of separation 3.16 J/m², with a bare work function of 3.83 eV for Hf₅Si₃ and Al–Si nearest across (its joined cell's furthest atom, of Si, moved 0.48 Å)"], "bonding": "shortest distance across 2.41 Å (Mn–Si, the film's atom first); contacts within 1.17 times their covalent radii and 0.7 Å of both atoms' shortest: Mn–Si 14.0 per nm² at 2.41–2.77 Å, Al–Si 2.3 per nm² at 2.51 Å, Mn–Hf 14.0 per nm² at 2.82–2.90 Å, Al–Hf 11.7 per nm² at 2.90–3.29 Å", "magnetism": ["bulk MnAl is antiferromagnetic, with 3.1 µB on Mn, which came lowest from 6 collinear starts in VASP's r²SCAN before it was relaxed, by 30 meV for each magnetic atom; longer and non-collinear orders weren't tried, and the real crystal's may differ", "in our DFT code's spheres, which differ from VASP's, its magnetic atoms nearest the interface have 2.8 to 3.3 µB on Mn, against 3.8 to 3.9 µB on Mn at the bare face; inside the slab they have 3.2 µB on Mn", "MnAl's cells are counted as magnetic ones, and its slab's moments needn't cancel", "with spins started as in the bulk, the joined cell has 6.7 µB, and its parts 8.5"], "moments_of_the_structures_atoms_bohr_magnetons": [-0.0, -0.0, 0.0, -0.0, -0.0, 0.01, -0.0, -0.0, 0.0, -0.0, -0.0, -0.0, 0.0, 0.0, -0.0, -0.0, 0.0, -0.0, 0.01, 0.01, 0.01, 0.0, -0.01, 0.01, 0.0, 0.0, -0.08, -0.12, 0.07, 0.07, -0.0, -0.02, -0.0, 3.68, -0.02, -3.29, -0.01, 3.19, 0.0, -3.16, -0.01, 3.21, 0.0, -3.11, 0.01, 3.15, 0.01, -3.32, -0.02, 2.81, -0.0, 3.68, -0.02, -3.29, -0.01, 3.19, 0.0, -3.16, -0.01, 3.21, -0.0, -3.11, 0.0, 3.15, 0.01, -3.32, -0.03, 2.81], "structure": {"cell_A": [[5.456, 0.0, 0.0], [0.0, 7.846, 0.0], [0.0, 0.0, 38.4]], "symbols": "Si Si Hf Hf Hf Hf Hf Hf Si Si Hf Hf Hf Hf Si Si Si Si Hf Hf Hf Hf Hf Hf Si Si Hf Hf Hf Hf Si Si Al Mn Al Mn Al Mn Al Mn Al Mn Al Mn Al Mn Al Mn Al Mn Al Mn Al Mn Al Mn Al Mn Al Mn Al Mn Al Mn Al Mn Al Mn", "substrate_atoms": 32, "positions_from_the_learned_potential_A": [[4.09, 5.48, 7.07], [1.36, 2.38, 7.07], [5.45, 0.0, 7.44], [2.73, 0.01, 7.44], [1.36, 4.94, 7.9], [4.09, 2.92, 7.91], [4.09, 5.89, 9.74], [1.36, 1.96, 9.74], [4.09, 0.88, 9.69], [1.36, 6.97, 9.69], [4.09, 2.94, 11.42], [1.36, 4.91, 11.42], [0.0, 0.0, 11.97], [2.73, 0.0, 11.97], [1.36, 2.39, 12.36], [4.09, 5.45, 12.36], [4.09, 1.53, 13.85], [1.36, 6.31, 13.85], [5.45, 3.94, 14.25], [2.73, 3.94, 14.25], [1.36, 0.99, 14.76], [4.09, 6.86, 14.84], [4.09, 1.99, 16.38], [1.36, 5.84, 16.59], [4.09, 4.76, 16.55], [1.37, 3.06, 16.5], [4.1, 6.64, 18.48], [1.37, 0.89, 18.12], [0.01, 3.81, 18.82], [2.73, 3.81, 18.82], [1.37, 6.24, 19.5], [4.1, 1.4, 18.82], [1.37, 6.76, 31.33], [0.01, 4.53, 30.69], [1.37, 2.3, 30.04], [0.01, 0.08, 29.4], [1.37, 5.69, 28.76], [0.01, 3.47, 28.11], [1.37, 1.24, 27.47], [0.01, 6.86, 26.82], [1.37, 4.63, 26.18], [0.01, 2.4, 25.54], [1.37, 0.17, 24.89], [0.01, 5.79, 24.25], [1.37, 3.56, 23.61], [0.01, 1.34, 22.96], [1.37, 6.96, 22.32], [0.01, 4.73, 21.68], [1.37, 2.5, 21.03], [0.01, 0.27, 20.39], [4.1, 6.76, 31.33], [2.73, 4.53, 30.69], [4.1, 2.3, 30.04], [2.73, 0.08, 29.4], [4.1, 5.69, 28.76], [2.73, 3.47, 28.11], [4.1, 1.24, 27.47], [2.73, 6.86, 26.82], [4.1, 4.63, 26.18], [2.73, 2.4, 25.54], [4.1, 0.17, 24.89], [2.73, 5.79, 24.25], [4.1, 3.56, 23.61], [2.73, 1.34, 22.96], [4.1, 6.96, 22.32], [2.73, 4.73, 21.68], [4.1, 2.5, 21.03], [2.73, 0.27, 20.39]], "relaxed_positions_A": [[4.09, 5.48, 7.07], [1.36, 2.38, 7.07], [5.45, 0.0, 7.44], [2.73, 0.01, 7.44], [1.36, 4.94, 7.9], [4.09, 2.92, 7.91], [4.09, 5.89, 9.74], [1.36, 1.96, 9.74], [4.09, 0.88, 9.69], [1.36, 6.97, 9.69], [4.09, 2.94, 11.42], [1.36, 4.91, 11.42], [0.0, 0.0, 11.97], [2.73, 0.0, 11.97], [1.36, 2.39, 12.36], [4.09, 5.45, 12.36], [4.09, 1.53, 13.85], [1.36, 6.31, 13.85], [5.46, 3.93, 14.25], [2.73, 3.93, 14.25], [1.36, 0.99, 14.76], [4.09, 6.86, 14.84], [4.09, 1.97, 16.41], [1.36, 5.84, 16.58], [4.09, 4.77, 16.55], [1.36, 3.04, 16.5], [4.09, 6.64, 18.49], [1.36, 0.89, 18.12], [-0.0, 3.79, 18.77], [2.73, 3.79, 18.78], [1.36, 6.25, 19.43], [4.09, 1.4, 18.89], [1.36, 6.69, 31.32], [0.0, 4.47, 30.67], [1.36, 2.24, 30.03], [0.0, 0.01, 29.39], [1.36, 5.63, 28.74], [0.0, 3.4, 28.1], [1.36, 1.17, 27.46], [0.0, 6.79, 26.81], [1.36, 4.56, 26.17], [0.0, 2.4, 25.49], [1.36, 0.15, 24.9], [0.0, 5.79, 24.23], [1.36, 3.64, 23.49], [0.0, 1.36, 22.99], [1.36, 6.98, 22.35], [0.01, 4.88, 21.42], [1.36, 2.5, 20.99], [0.03, 0.32, 20.54], [4.09, 6.69, 31.32], [2.73, 4.47, 30.67], [4.09, 2.24, 30.03], [2.73, 0.01, 29.39], [4.09, 5.63, 28.74], [2.73, 3.4, 28.1], [4.09, 1.17, 27.46], [2.73, 6.79, 26.81], [4.09, 4.56, 26.17], [2.73, 2.4, 25.49], [4.09, 0.15, 24.89], [2.73, 5.79, 24.23], [4.09, 3.65, 23.54], [2.73, 1.36, 22.99], [4.09, 6.98, 22.33], [2.72, 4.88, 21.42], [4.09, 2.58, 21.11], [2.7, 0.32, 20.54]], "largest_force_eV_per_A": 0.054}, "notes_on_the_results": {"warnings": ["The MnAl that is made as a ferromagnet has extra Mn (Fang et al., Sci. Rep. 8, 2525), which this crystal lacks."]}, "run_times": ["structure search with the learned potential PET-MAD and D3 (68 atoms): 205 s on 16 vCPUs (AMD EPYC).", "r²SCAN+rVV10 relaxation of a slab in our DFT code, 8 runs (32 to 68 atoms): 32 to 1,934 s each on 16 vCPUs (AMD EPYC, Intel Xeon).", "r²SCAN+rVV10 single point of a slab in our DFT code, 7 runs (32 to 68 atoms): 29 to 1,303 s each on 16 vCPUs (AMD EPYC, Intel Xeon)."]}